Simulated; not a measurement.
{"formula": "CsAgCoCl4", "space_group": "P2_1/m", "property": "magnetic ordering temperature, exchange couplings and magnons", "method": {"name": "r²SCAN+U+rVV10 (U = 2.3 eV on Co) fit to collinear orders' energies, with a classical Monte Carlo", "program": "The DFT code and UppASD 6.0.2", "known_error": "On oxides and fluorides with a U it was mostly too low, and came within a quarter of the measured ordering temperature for 7 of 9 in our first test but only 1 of 11 in a second, where it gave 0.1 to 2 times the measured one, and it was far too high for a ferromagnetic iodide."}, "notes": ["These values belong to the calculated collinear order, which may well not be the real one, and another order would have others.", "The couplings are from the energies of collinear orders, with the relaxed crystal held. 17 runs were made, in cells of up to 28 atoms. The k-meshes have 12 to 24 points.", "The model leaves out anisotropy, which can hold a collinear order against a small gain.", "The Curie–Weiss temperature is much rougher than an ordering temperature, and can have the wrong sign where couplings compete.", "A coupling's neighbours are the number of such pairs that an atom of its first site has, on average.", "With the same couplings, quantum spins S would have mean-field and Curie–Weiss temperatures (S + 1)/S times as large as these classical ones.", "With a U the couplings and magnons may still be too strong. Classical spins order too low, which can hide that in the temperature.", "The remaining notes are on the crystal's structure and ground state.", "In our tests on five chlorides and bromides, the gap in r²SCAN with a U was up to 1.5 eV too narrow.", "r²SCAN+U+rVV10 can choose the wrong magnetic order, or give one to a crystal that really has none."], "caution": "Some of these results are doubtful; see the notes after them.", "structure": {"cell": {"a": 5.992, "b": 7.109, "c": 9.255, "beta": 106.09}, "sites": [["Cs", "2e", 0.2335, 0.25, 0.4076], ["Ag", "2e", 0.6325, 0.25, 0.9831], ["Co", "2e", 0.1389, 0.25, 0.8069], ["Cl", "2e", 0.0727, 0.25, 0.0345], ["Cl", "2e", 0.8139, 0.25, 0.6121], ["Cl", "4f", 0.3665, -0.0012, 0.784]], "relaxed_in": "r²SCAN+U+rVV10 (U = 2.3 eV on Co)", "starting_structure": "a calculated one from the Alexandria database"}, "values": {"neel_temperature_K": null, "mean_field_temperature_K": null, "curie_weiss_temperature_K": -4.5, "model_keeps_the_order": false, "magnon_bandwidth_meV": null, "mean_spins_with_what_they_induce_μB": {"Co": 3.0}, "chief_couplings": [{"pair": "Co–Co", "distance_Å": 5.61, "neighbours": 2, "spins": "half opposed", "J_meV": -0.03}, {"pair": "Co–Co", "distance_Å": 5.96, "neighbours": 2, "spins": "half opposed", "J_meV": -0.03}, {"pair": "Co–Co", "distance_Å": 5.99, "neighbours": 2, "spins": "opposed", "J_meV": -0.15}, {"pair": "Co–Co", "distance_Å": 6.51, "neighbours": 2, "spins": "half opposed", "J_meV": -0.17}, {"pair": "Co–Co", "distance_Å": 7.11, "neighbours": 2, "spins": "opposed", "J_meV": -0.2}]}, "ground_state": {"method": "r²SCAN+U+rVV10", "program": "dft", "energy_above_hull_meV_per_atom": 42, "magnetic_order": "antiferromagnetic"}, "notes_on_the_results": {"notes": ["They are fitted to E = −Σ J e·e over pairs of unit vectors, so a positive J favours parallel spins. There are 7 couplings, out to 9.3 Å, which take in those of longer bonds. Of the couplings, 2 are too small to tell from none, and taken as none. The fit has no separate term for one bond within that reach, at 8.91 Å, so its coupling is either missing or taken in by others. The fit misses the energies by 0.01 meV per spin, where those energies span 0.93 meV per spin.", "All of one atom's couplings add up to: Co +0.69 meV. In such a sum each counts as positive where it favours this order. In the model, parallel spins lie 0.92 meV per spin above this order, with the structure held.", "Cooled in UppASD, the model ends in a spiral or canted state, 0.02 meV per spin below this order. That gain is 5.2% of the cooled state's energy. In that state the Co–Co pairs at 6.51 Å that are parallel in this order have a mean cosine of −0.23, and the Co–Co pairs at 6.51 Å that are opposed in this order have a mean cosine of −0.25.", "In a classical Monte Carlo (UppASD) the cooled state orders at 1.2 K, against 2.7 K in mean field. Since that state isn't the collinear order that was calculated, neither of its temperatures is given as a value. In one direction its order has next to no stiffness, since its layers or chains are hardly coupled or since couplings cancel, and a lone layer or chain of such spins never quite orders. So the Monte Carlo's figure is only an estimate: the temperature at which the order spreads across the finite sample that was simulated, or across one of its layers. Whether and where the real crystal orders would depend on its anisotropy and on quantum fluctuations, which are left out."]}, "run_times": {"this_property": ["r²SCAN+U+rVV10 single point, 15 runs (28 atoms, 12 k-points, spin-polarised): 8 to 37 s each on 16 vCPUs, summing to 6.1 min.", "r²SCAN+U+rVV10 single point, 2 runs (14 atoms, 24 k-points, spin-polarised): 50 to 64 s each on 4 vCPUs (Intel Xeon).", "UppASD, classical Heisenberg Monte Carlo temperature scan with the model's ground state (4 spins and 20 couplings per cell, supercells of some thousands of spins): 51 s on 16 vCPUs (AMD EPYC).", "Together these used 2.0 vCPU-hours."]}}